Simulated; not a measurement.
{"title": "Cl• breaking the Si–Ge back bond of (*Ge)₂SiCl₂, from the Si side, on Si₀.₅Ge₀.₅(100)-(2×1), with one Cl on each dimer atom (after 1 Cl₂), at site 4", "sort": "a radical's attack on a back bond", "process": "chemical etching, by neutral molecules or atoms in a vacuum, with no ions, light or solvent", "equation": "(*Ge)₂SiCl₂ + Cl(g) → (*Ge)SiCl₃ + *Ge•", "notation": "A star marks an atom that is bound to the rest of the solid, a dot a dangling bond, and (g) one molecule or atom in the gas.", "surface": "Si₀.₅Ge₀.₅(100)-(2×1), with one Cl on each dimer atom. The surface had already been through (*Ge)₂(*GeCl)SiCl + Cl₂(g) → (*Ge)₂SiCl₂ + *GeCl₂. Each earlier step gave the lowest such product that a search found, whatever its barrier.", "molecules": ["Cl, chlorine atom"], "series": [{"series": "A radical breaks one of a surface atom's bonds (the surface: Si₀.₅Ge₀.₅(100)-(2×1), with one Cl on each dimer atom; the site: 4; the bond: to *Ge (a back bond); the atom's end groups: Cl₂; the atom's bonds to the solid: 2; the atom that the radical attacks: the reacting one; the earlier steps: 1 × Cl₂)", "what_changes": "the etchant", "here": "Cl"}, {"series": "A radical breaks one of a surface atom's bonds (the etchant: Cl; the atom's end groups: Cl₂; the atom's bonds to the solid: 2; the atom that the radical attacks: the reacting one; the earlier steps: 1 × Cl₂; the kind of bond: one to the solid)", "what_changes": "the surface and its site, and where an atom has unlike bonds the one that breaks", "here": "Si₀.₅Ge₀.₅(100)-(2×1), with one Cl on each dimer atom; site 4; (*Ge)₂SiCl₂; bond to *Ge (a back bond)"}, {"series": "A radical breaks one of a surface atom's bonds (the etchant: Cl; the surface: Si₀.₅Ge₀.₅(100)-(2×1), with one Cl on each dimer atom; the site: 4; the atom's end groups at first: Cl; the atom that the radical attacks: the reacting one; the kind of bond: one to the solid; the earlier steps' gas: Cl₂)", "what_changes": "the number of earlier steps on that atom, and where an atom has unlike bonds the one that breaks", "here": "1, (*Ge)₂SiCl₂, bond to *Ge (a back bond)"}, {"series": "A radical breaks one of a surface atom's bonds (the etchant: X; the surface: Si₀.₅Ge₀.₅(100)-(2×1), with one X on each dimer atom; the site: atom 53, (*Ge)₂SiX₂; the bond: to *Ge (a back bond); the atom's end groups: X₂; the atom's bonds to the solid: 2; the atom that the radical attacks: the reacting one; the earlier steps: 1 × X₂)", "what_changes": "the halogen X", "here": "Cl"}], "method": {"slab": "The slab was cut from the bulk crystal, with 7 atomic layers and an H-capped back. The lowest 2 layers and their H are held. For this record DFT relaxed all but the 32 held atoms of the slab's 82 (Ge₂₈Si₂₈H₁₆Cl₁₀), in a periodic cell of 11.07 by 11.07 Å at 90° (1.22 nm²) that is 27.5 Å high.", "dft": "Plane-wave PAW DFT, with a cutoff of 510 eV (around which the plane waves fade out), a 2×2 mesh of k-points shifted from Γ by 0.5 and 0.5 of a step, Gaussian smearing of 0.01 eV and a dipole correction. Each gas is one molecule in a box, at the same cutoff. Structures were converged on r²SCAN+rVV10's own forces, to 0.03 eV/Å unless a doubt says otherwise, by our optimiser, in which a learned potential only chooses the next point. Each energy is then a single point with a search for lower electronic states, magnetic ones included. The values in HSE06-D3(BJ), rev-vdW-DF2 and RPBE are such single points on r²SCAN+rVV10's structures, and not those methods' own minima or saddles. RPBE has no dispersion term, so can put a state that dispersion binds, as it does a large adsorbed molecule, far too high.", "search": "Paths were searched with the potential PET-MAD (PET-MAD-S 1.6, learned from r²SCAN without spin), with D3(BJ) added. From 2 choices of reacting atoms it relaxed 96 poses with the bonds half made, tried to climb from 5 of them to saddles, and drove the bonds from 10 other starts, and found 8 paths, repeats included. 3 of the lowest paths were then tried in DFT. The record gives one that runs downhill from the gas if there is one, and otherwise the lowest, preferring those without side reactions. Each saddle has a negative curvature in DFT, and was followed down on both sides. A lower path, or another reaction altogether, may exist. Any barrier between the gas and the path's start wasn't searched for in DFT. Beside those counts, a second search from 22 new starts, with another learned potential, offered DFT no further path. Paths that begin after some other reaction were refused. That was so for 2 of the first search's tries, so another reaction may come first. The lowest product was also sought by a second search, from new starts.", "clusters": "A value “on a cluster” is the slab's in HSE06-D3(BJ), plus the named method's less HSE06-D3(BJ)'s on H15Cl4Ge4Si5, which is cut from each structure around the reacting atoms, with H on its 15 cut bonds. A gas is its own cluster. Those runs are the DFT code's, all-electron and scalar-relativistic, with the functionals in x2c-TZVPPall with added diffuse functions, and with no counterpoise correction. Whatever the cluster leaves out, such as most of a molecule's binding by dispersion, stays the hybrid's. As a test of the cut, the change from r²SCAN+rVV10 to HSE06-D3(BJ) in the reaction energy differs by 0.02 eV between cluster and slab, or 1% of that value.", "zero_point_terms": "They are harmonic, from the vibrations of 10 atoms at and around the reacting bonds, with all the others held.", "warnings": "The optimiser's points go through the program's interface for dynamics, which can warn of a trajectory's energy whenever the search jumps to an unrelated structure. A real change of electronic state at a given structure shows against its single point, and is then listed as a doubt."}, "known_errors": ["For five abstractions of H from silanes and germane by H or Br atoms in the gas, whose measured activation energies are 0.03 to 0.22 eV, r²SCAN+rVV10 and HSE06-D3(BJ) gave no barrier, and CCSD(T) on r²SCAN+rVV10's paths was 67% too low, so all missed our mark. The highest step of one atom's removal didn't predict the measured activation energies of eight whole etches of Si and SiO₂, and missed our mark. Three of those, all by halogens or their atoms, had a stage for which no path to a stable product was found, and the other five were off by 0.8 eV on average (about 80%).", "In a random 44 steps with a whole barrier, a harder search from another seed moved that by a mean 0.04 eV (3%), and lowered no highest saddle by over 0.05 eV, but in two it found only a barrier 0.3 or 0.5 eV (5 or 48%) higher. Of eight with a partial or stray path, it lowered one by 1.05 eV (75% of those barriers' mean). Of 11 with no barrier, it gave a saddle in one. ", "Energies are electronic ones, extrapolated to no smearing, with no zero-point, thermal or entropy terms and no spin–orbit coupling. They hold for this slab and coverage, and the slab's size wasn't varied for this case.", "A surface that earlier steps prepared may not be in its lowest form. ", "A radical's barrier depends on the side from which it comes, and even a harder search can miss the best side. "], "doubts": ["Semilocal DFT spreads an unpaired electron too widely, which usually lowers a radical's barriers, and can remove them.", "Spin–orbit coupling is left out. It lowers a free halogen atom more than a bound one, so energies from the gas are too low, slightly for Cl and most for I.", "The alloy is one random arrangement, with each layer half Ge and every dimer Si–Ge, whereas Ge gathers at a real face.", "Some of these results are doubtful; see the notes after them."], "reacting_bonds": {"mechanism_searched": "The radical binds to the reacting Si atom, and the bond parts. An attack on the bond's other atom is another step.", "site_and_mechanism": "directly", "bonds_to_form": ["Si53–Cl83"], "bonds_to_break": ["Si53–Ge45"]}, "outcome": "One saddle was found on the path.", "values": [{"quantity": "barrier, for a later part of the step", "definition": "The energy of the saddle less that of the path's start.", "eV": {"r²SCAN+rVV10": 0.02, "HSE06-D3(BJ)": 0.02, "rev-vdW-DF2": 0.02, "RPBE": 0.16, "ωB97M-V on a cluster": -0.03}, "agreement": "The slab's 3 methods with dispersion span 0.00 eV.", "zero_point_term_to_add_eV": {"r²SCAN+rVV10": 0.0}}, {"quantity": "saddle's energy from the gas, for a later part of the step", "definition": "The energy of the saddle less that of the reactants apart. It's negative where the saddle lies below the gas's level.", "eV": {"r²SCAN+rVV10": -0.41, "HSE06-D3(BJ)": -0.28, "rev-vdW-DF2": -0.57, "RPBE": -0.16, "ωB97M-V on a cluster": -0.14}, "agreement": "The slab's 3 methods with dispersion agree on the sign, and span 0.29 eV, or 71% of r²SCAN+rVV10's value. RPBE, without dispersion, has the same sign as r²SCAN+rVV10.", "zero_point_term_to_add_eV": {"r²SCAN+rVV10": 0.0}}, {"quantity": "reverse barrier, for a part of the step", "definition": "The energy of the saddle less that of the path's end.", "eV": {"r²SCAN+rVV10": 2.34, "HSE06-D3(BJ)": 2.39, "rev-vdW-DF2": 2.07, "RPBE": 1.97, "ωB97M-V on a cluster": 2.63}, "agreement": "The slab's 3 methods with dispersion span 0.32 eV, or 14% of r²SCAN+rVV10's value.", "zero_point_term_to_add_eV": {"r²SCAN+rVV10": -0.04}}, {"quantity": "adsorption energy", "definition": "The energy of the path's start less that of the reactants apart. It's negative where the gas binds, before it reacts. Only places near the reacting sites were searched.", "eV": {"r²SCAN+rVV10": -0.43, "HSE06-D3(BJ)": -0.3, "rev-vdW-DF2": -0.59, "RPBE": -0.32, "ωB97M-V on a cluster": -0.11}, "agreement": "The slab's 3 methods with dispersion agree on the sign, and span 0.29 eV, or 67% of r²SCAN+rVV10's value. RPBE, without dispersion, has the same sign as r²SCAN+rVV10.", "zero_point_term_to_add_eV": {"r²SCAN+rVV10": 0.0}}, {"quantity": "reaction energy", "definition": "The energy of the path's end less that of the reactants apart. It's negative where the step releases energy. The product is the minimum in which this path ends, and may not be the lowest.", "eV": {"r²SCAN+rVV10": -2.75, "HSE06-D3(BJ)": -2.67, "rev-vdW-DF2": -2.64, "RPBE": -2.13, "ωB97M-V on a cluster": -2.77}, "agreement": "The slab's 3 methods with dispersion agree on the sign, and span 0.11 eV, or 4% of r²SCAN+rVV10's value. RPBE, without dispersion, has the same sign as r²SCAN+rVV10.", "zero_point_term_to_add_eV": {"r²SCAN+rVV10": 0.04}}], "notes": ["A separate search over sites and conformers found no product of this equation alone that lies more than 0.05 eV below this path's."], "states": {"about": "All of these are r²SCAN+rVV10's, unless a key names another method. An atom's number is its place in the cell, and a bonded neighbour is any atom within about 1.3 times the sum of the covalent radii, which at a saddle can be a mere contact. Energies count from the surface before the step, with any arriving gas far away. An imaginary wavenumber is from DFT's curvature along a direction that the optimiser's model gave, so its size is a lower limit. Bader's charges are left out where their basins were doubtful, and on a slab with covalent bonds between like atoms, where their signs can mislead. Löwdin's are on another scale, and are too positive by the electrons that their orbitals miss, as their mean shows. Atoms' moments are Hirshfeld's. A slab's gap and edges are those of the whole thin slab at its k-points, surface states and underside included, so they aren't the material's own. Those points omit Γ, so they can overstate even the slab's gap, and serve only to compare states. The dipole is the whole cell's, and is positive where its positive end is on top.", "in_order": [{"state": "the surface before the step", "is": "a minimum", "lengths_Å": {"Si53–Ge45": 2.37}, "bonded_neighbours_Å": {"Ge45": "Si53 2.37, Si40 2.38, Si37 2.42, Ge52 2.47", "Si53": "Cl77 2.03, Cl81 2.09, Ge45 2.37, Ge46 2.43"}, "loewdin_charges_e": {"Ge45": -0.11, "Si53": 0.69, "mean of all atoms": 0.04}, "gap_eV": {"r²SCAN+rVV10": 1.48, "HSE06-D3(BJ)": 1.9}, "band_edges_from_the_vacuum_eV": {"r²SCAN+rVV10": {"highest_filled": -6.29, "lowest_empty": -4.82}, "HSE06-D3(BJ)": {"highest_filled": -6.58, "lowest_empty": -4.68}}, "dipole_e_Å": -0.89}, {"state": "the arriving gas", "is": "an atom of Cl", "bonded_neighbours_Å": {"Cl83": "none"}, "loewdin_charges_e": {"Cl83": 0.01, "mean of all atoms": 0.01}, "moments_muB": {"molecule": 1.0, "Cl83": 1.0}}, {"state": "the path's start", "is": "a minimum", "energy_eV": -0.43, "lengths_Å": {"Si53–Cl83": 3.98, "Si53–Ge45": 2.49}, "bonded_neighbours_Å": {"Ge45": "Si40 2.44, Si37 2.46, Si53 2.49, Ge52 2.50", "Si53": "Cl81 2.09, Cl77 2.13, Cl82 2.39, Ge46 2.46, Ge45 2.49", "Cl83": "none"}, "loewdin_charges_e": {"Ge45": -0.1, "Si53": 0.74, "Cl83": -0.23, "mean of all atoms": 0.04}, "moments_muB": {"cell": 1.0, "Cl83": 0.71, "Cl78": 0.19}, "gap_eV": {"r²SCAN+rVV10": 0.36, "HSE06-D3(BJ)": 0.88}, "dipole_e_Å": -1.16, "other_bonds_since_the_reactants": "Si53–Cl82 formed"}, {"state": "the saddle", "is": "a saddle", "energy_eV": -0.41, "lengths_Å": {"Si53–Cl83": 3.61, "Si53–Ge45": 2.5}, "angles_deg": {"Ge45–Si53–Cl83": 153}, "imaginary_wavenumber_per_cm": 26, "bonded_neighbours_Å": {"Ge45": "Si40 2.43, Si37 2.48, Si53 2.50, Ge52 2.49", "Si53": "Cl81 2.08, Cl77 2.14, Cl82 2.49, Ge46 2.45, Ge45 2.50", "Cl83": "none"}, "loewdin_charges_e": {"Ge45": -0.09, "Si53": 0.73, "Cl83": -0.24, "mean of all atoms": 0.04}, "moments_muB": {"cell": 1.0, "Cl83": 0.67, "Cl78": 0.24}, "gap_eV": {"r²SCAN+rVV10": 0.45, "HSE06-D3(BJ)": 1.02}, "dipole_e_Å": -1.08, "other_bonds_since_the_reactants": "Si53–Cl82 formed"}, {"state": "the path's end", "is": "a minimum", "energy_eV": -2.75, "lengths_Å": {"Si53–Cl83": 2.04, "Si53–Ge45": 3.96}, "bonded_neighbours_Å": {"Ge45": "Si37 2.40, Si40 2.40, Ge52 2.43", "Si53": "Cl83 2.04, Cl81 2.04, Cl77 2.04, Ge46 2.43", "Cl83": "Si53 2.04"}, "loewdin_charges_e": {"Ge45": -0.03, "Si53": 0.91, "Cl83": -0.17, "mean of all atoms": 0.04}, "moments_muB": {"cell": 1.0, "Ge45": 0.47}, "gap_eV": {"r²SCAN+rVV10": 0.74, "HSE06-D3(BJ)": 1.08}, "dipole_e_Å": -0.86}]}, "structures": {"about": "Positions in Å of the reacting groups and the atoms that hold them, with the vacuum along +z. The minima and saddles are r²SCAN+rVV10's. The slab is periodic in its plane, so two bonded atoms may be printed a cell apart.", "the path's start": "Si37 8.39 5.51 12.45; Si40 11.08 2.76 12.54; Ge45 9.78 4.20 14.01; Ge46 12.27 6.95 13.96; Ge52 7.76 3.28 15.17; Si53 11.23 5.45 15.60; Cl77 13.25 5.36 16.26; Cl81 10.57 4.34 17.24; Cl82 9.83 7.19 16.44; Cl83 12.12 7.54 18.88", "the saddle": "Si37 8.40 5.52 12.46; Si40 11.08 2.75 12.53; Ge45 9.81 4.19 14.01; Ge46 12.27 6.99 14.01; Ge52 7.78 3.31 15.16; Si53 11.29 5.42 15.61; Cl77 13.35 5.30 16.17; Cl81 10.70 4.38 17.32; Cl82 9.42 6.88 16.35; Cl83 11.90 7.69 18.34", "the path's end": "Si37 8.29 5.56 12.35; Si40 11.12 2.75 12.50; Ge45 9.70 4.23 13.75; Ge46 12.41 6.94 14.16; Ge52 7.86 3.31 15.05; Si53 12.12 5.96 16.36; Cl77 14.11 5.65 16.70; Cl81 11.25 4.12 16.57; Cl82 9.23 6.46 15.99; Cl83 11.57 7.16 17.91"}, "notes_on_the_results": {"doubts": ["The layer is crowded, with a Cl of the reacting atom 2.97 Å from another atom's, and the energies include that strain or its relief.", "A lower electronic state turned up at the path's end, and was relaxed there. The path itself was followed in a higher one.", "By the path's start Cl77, Cl81 and Cl82 have already moved by over 1 Å, with Si53–Cl82 formed. No saddle was located for that, and one may lie higher.", "At the saddle none of the step's own bonds is clearly forming or breaking: each is either well beyond a bond's length or little changed by the unstable mode, in which Cl83 moves most. So it's either a very loose saddle or that of another motion on the way, such as a group's turning. Values that rest on it are this path's, and a better path may lie lower."]}, "run_times": ["search for the lowest product with the learned potential PET-MAD and D3(BJ), 2 runs (82 to 83 atoms): 214 to 256 s each on 16 vCPUs (AMD EPYC).", "r²SCAN+rVV10 relaxation, with the learned potential PET-MAD choosing the steps, 10 runs (80 to 83 atoms): 36 to 5,371 s each on 16 vCPUs (AMD EPYC, Intel Xeon).", "r²SCAN+rVV10 single point, with a search for lower electronic states, 13 runs (80 to 83 atoms): 76 to 384 s each on 16 vCPUs (AMD EPYC, AMD EPYC 9755, Intel Xeon).", "r²SCAN+rVV10 relaxation of a molecule in the DFT code, with the learned potential PET-MAD choosing the steps, 2 runs (1 to 2 atoms): 10 to 75 s each on 8 vCPUs (AMD EPYC).", "r²SCAN+rVV10 single point of a molecule in the DFT code, with a search for lower electronic states, 2 runs (1 to 2 atoms): 13 to 127 s each on 8 vCPUs (AMD EPYC).", "relaxations with the learned potential PET-MAD and D3(BJ) (82 atoms): 109 s on 8 vCPUs (Intel Xeon).", "search for the step's paths with the learned potential PET-MAD and D3(BJ) (83 atoms): 2,781 s on 16 vCPUs (AMD EPYC).", "starts for a second search with the learned potential PET-MAD and D3(BJ) (83 atoms): 131 s on 8 vCPUs (Intel Xeon).", "searches for saddles and their ends with a learned potential, and not DFT (83 atoms): 10 s on one shared H100.", "r²SCAN+rVV10 search for saddles and their ends in the DFT code, with the learned potential PET-MAD choosing the steps (83 atoms): 5,021 s on 16 vCPUs (AMD EPYC).", "first guesses at the step's saddles with the learned potential PET-MAD and D3(BJ) (83 atoms): 214 s on 16 vCPUs (AMD EPYC).", "relaxations with a learned potential, and not DFT (83 atoms): 17 s on one shared H100.", "checks of the proposed structures with the learned potential PET-MAD and D3(BJ) (83 atoms): 27 s on 8 vCPUs (AMD EPYC).", "rev-vdW-DF2 single point of a molecule in the DFT code, with a search for lower electronic states (1 atoms): 102 s on 8 vCPUs (AMD EPYC).", "RPBE single point of a molecule in the DFT code, with a search for lower electronic states (1 atoms): 35 s on 8 vCPUs (AMD EPYC).", "HSE06-D3(BJ) single point of a molecule in the DFT code, with a search for lower electronic states (1 atoms): 33 s on 8 vCPUs (AMD EPYC).", "rev-vdW-DF2 single point, with a search for lower electronic states (82 atoms): 149 s on 16 vCPUs (Intel Xeon).", "RPBE single point, with a search for lower electronic states (82 atoms): 113 s on 16 vCPUs (Intel Xeon).", "HSE06-D3(BJ) single point, with a search for lower electronic states (82 atoms): 18 s on one H100.", "rev-vdW-DF2 single points on 3 structures in the DFT code, with a search for lower electronic states (83 atoms): 366 s on 16 vCPUs (AMD EPYC).", "RPBE single points on 3 structures in the DFT code, with a search for lower electronic states (83 atoms): 567 s on 16 vCPUs (Intel Xeon).", "HSE06-D3(BJ) single points on 3 structures in the DFT code, with a search for lower electronic states (83 atoms): 60 s on one H100.", "r²SCAN+rVV10 force constants by finite differences in the DFT code, 4 runs (82 to 83 atoms): 1,002 to 2,670 s each on 16 vCPUs (AMD EPYC 9755, Intel Xeon 6975P-C).", "r²SCAN+rVV10 force constants by finite differences in the DFT code (1 atoms): 80 s on 8 vCPUs (AMD EPYC).", "single points of a molecule or a capped cluster in HSE06-D3(BJ), ωB97M-V, r²SCAN+rVV10, in a triple-zeta basis, in the DFT code, 5 runs (1 to 28 atoms): 4 to 455 s each on 8 vCPUs (AMD EPYC, AMD EPYC 9755, Intel Xeon)."]}